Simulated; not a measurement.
{"formula": "CrTa6C3S6", "space_group": "C2/m", "property": "orbital make-up of the electronic states", "method": {"name": "r²SCAN, with Löwdin's projections of the states", "program": "our DFT code", "known_error": "In our tests on 61 crystals, our DFT code and VASP agreed within 0.05 eV on a centre and 1 point on a share nine times in ten, but another choice of orbitals often changes a share by 10 to 60% of itself, and typically moves a centre by 0.1 eV, or by 0.3 for an early metal's d and 0.7 for a metal's p."}, "notes": ["Our DFT code projects the states on free atoms' orbitals, made orthogonal by Löwdin's method, and our own script averages over energy, so counts and shares are approximate.", "A shell's centre is the mean energy of the middle 80% of its filled states, over all its element's atoms, and its marks are the means around their 10% and 90% points. Its count includes its share of the bonds, so a formally empty shell has one too.", "Energies are from the Fermi level, and states are counted down to −17 eV. A shell may have gaps between its marks, so its centre is a mean and needn't be a level. Weight in a distant band can pull a mark far out, and the centre too.", "Densities of states are of both spins, and are converged to about 5%, except beside narrow peaks and in dips. Those at the Fermi level are averaged over about 0.1 eV, so beside a steep edge they take in its tail.", "The rest of the states lies in shells that aren't named, such as most elements' outer s, or in no orbital, as between the atoms. Most metals' empty p shells aren't projected on, so their neighbours' counts and shares take in part of that weight.", "These states are calculated without spin–orbit coupling, which would split Ta 5d.", "The remaining notes are on the crystal's structure and ground state.", "r²SCAN can give a metal moments that are too large, or that the real one lacks, and can choose the wrong order."], "values": {"filled_shells": {"Cr 3d": {"electrons_per_atom": 4.8, "centre_eV": -2.97, "lower_mark_eV": -6.2, "upper_mark_eV": -1.0}, "Ta 5d": {"electrons_per_atom": 3.8, "centre_eV": null, "lower_mark_eV": null, "upper_mark_eV": -1.0}, "C 2p": {"electrons_per_atom": 3.4, "centre_eV": -5.25, "lower_mark_eV": -7.3, "upper_mark_eV": -3.0}, "S 3p": {"electrons_per_atom": 4.5, "centre_eV": -4.49, "lower_mark_eV": -6.7, "upper_mark_eV": -2.2}}, "states_at_the_fermi_level_per_eV_per_atom": 0.25, "mean_states_per_eV_per_atom_in_ranges_from_the_fermi_level": {"−1.5 to 0 eV": 0.26, "−0.3 to 0 eV": 0.26, "0 to 0.3 eV": 0.28, "0 to 1.5 eV": 0.32}, "shares_at_the_fermi_level_percent": {"Ta 5d": 56, "Cr 3d": 17, "S 3p": 17, "C 2p": 4, "the rest": 6}, "states_at_the_fermi_level_per_eV_per_atom_of_its_element": {"Cr 3d": 0.7, "Ta 5d": 0.38, "C 2p": 0.054, "S 3p": 0.12}}, "structure": {"cell": {"a": 5.739, "b": 9.948, "c": 8.792, "beta": 102.55}, "sites": [["Cr", "2a", 0, 0, 0], ["Ta", "4i", 0.123, 0, 0.3719], ["Ta", "8j", 0.1228, 0.3338, 0.3669], ["C", "2d", 0, 0.5, 0.5], ["C", "4h", 0, 0.17, 0.5], ["S", "4i", 0.275, 0, 0.8251], ["S", "8j", 0.2258, 0.1667, 0.1771]], "relaxed_in": "r²SCAN", "starting_structure": "a calculated one from the Materials Project"}, "ground_state": {"method": "r²SCAN", "program": "our DFT code", "energy_above_hull_meV_per_atom": 7, "magnetic_order": "antiferromagnetic"}, "notes_on_the_results": {"notes": ["Part of Ta 5d lies far down, among the s bands, which pull its lower mark down to −10.7 eV, and can pull its centre too, which comes out at −4.55 eV, so neither is given as a value.", "Within 1.5 eV of the Fermi level the density of states, per eV and atom and averaged over about 0.1 eV, is highest (0.54) at the upper end of that range. Within 1.5 eV of the Fermi level it is lowest (0.14) at −0.80 eV."]}, "run_times": {"this_property": ["Our DFT code, r²SCAN single point with density of states (32 atoms, 96 k-points, 672-point k-mesh for the density of states, spin-polarised): 8.2 min on 16 vCPUs (AMD EPYC)."]}}